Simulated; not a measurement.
{"formula": "Y4InGe3", "space_group": "Pmm2", "property": "relaxed structure and formation energy", "method": {"name": "r²SCAN", "program": "dft", "known_error": "On alloys and other crystals with few anions or none in our tests, it missed measured formation enthalpies by 0.05 eV per atom and volumes by 1.5% on average. Its competing phases and elements may have used any of our builds. Put on one zero, their energies agreed within 0.13 meV per atom in nine of ten, but about one magnetic run in fifty ended in another state."}, "notes": ["A learned potential took the relaxation's first steps, and DFT finished it. No distortion of lower symmetry was looked for, except any that an order of spins or orbitals brings, so the crystal may be unstable against one.", "The hull is built from a list of measured and predicted phases of these elements, in the same method. Most of those were relaxed by a learned potential and then loosely by DFT, which in a few left the potential's cell as it was.", "In our tests the cohesive energies of 22 transition metals missed by 0.4 eV per atom on average, and a compound carries its elements' errors in proportion.", "The states at the Fermi level are averaged over about 0.1 eV.", "A label such as Y1 counts that element's sites, in the structure's order.", "The formation energy is relative to hcp Y (ferromagnetic in r²SCAN, unlike the real metal; the moments lower that metal by about 40 meV per Y atom), tetragonal In and diamond Ge.", "Our list of phases has no other structure of this formula, so none was compared."], "values": {"formation_energy_eV_per_atom": -0.878, "energy_above_hull_meV_per_atom": 45, "cohesive_energy_eV_per_atom": 4.69, "band_gap_eV": 0.0, "states_at_fermi_level_per_eV_per_atom": 0.52, "unenhanced_sommerfeld_coefficient_mJ_per_K2_per_mol_of_atoms": 1.23, "density_g_per_cm3": 5.93, "volume_Å3_per_atom": 24.08, "magnetic_order": "none", "dimensions_of_bonding": 3, "is_polar": true, "nearest_neighbours_Å": {"Ge–Ge": 2.72, "In–Ge": 2.75, "Y–Ge": 2.96}, "neighbours": {"Y1": "6 Ge (4 at 3.02 and 2 at 3.22 Å), 1 In at 3.16 Å and 6 Y (2 at 3.56 and 4 at 3.84 Å)", "Y2": "5 Ge (1 at 2.96 and 4 at 3.03 Å) and 2 In at 3.27 Å", "Y3": "7 Ge (1 at 2.98, 4 at 3.02 and 2 at 3.23 Å) and 2 Y at 3.56 Å", "Y4": "3 Ge (1 at 2.99 and 2 at 3.39 Å), 4 In at 3.06 Å and 6 Y (2 at 3.76 and 4 at 3.84 Å)", "In": "2 Ge at 2.75 Å (94° apart) and 7 Y (4 at 3.06, 1 at 3.16 and 2 at 3.27 Å)", "Ge1 and Ge3": "2 Ge at 2.72 Å and 7 Y at 2.96 to 3.23 Å", "Ge2": "2 In at 2.75 Å and 7 Y (1 at 2.98, 4 at 3.03 and 2 at 3.39 Å)"}, "lowest_mixture_of_other_formulas": [{"formula": "Y4Ge3", "space_group": "I-43d", "share_of_atoms": 0.583, "formation_energy_eV_per_atom": -1.013, "structure_is_by_analogy": true}, {"formula": "YGe", "space_group": "Cmcm", "share_of_atoms": 0.25, "formation_energy_eV_per_atom": -0.977, "structure_is_from": "the Materials Project"}, {"formula": "YIn3", "space_group": "Pm-3m", "share_of_atoms": 0.167, "formation_energy_eV_per_atom": -0.528, "structure_is_from": "the Materials Project"}], "energy_above_that_mixture_meV_per_atom": 45}, "structure": {"cell": {"a": 4.038, "b": 4.359, "c": 10.944}, "sites": [["Y", "1a", 0, 0, 0], ["Y", "1b", 0, 0.5, 0.4874], ["Y", "1c", 0.5, 0, 0.2678], ["Y", "1d", 0.5, 0.5, 0.7773], ["In", "1a", 0, 0, 0.7108], ["Ge", "1b", 0, 0.5, 0.2167], ["Ge", "1c", 0.5, 0, 0.5398], ["Ge", "1d", 0.5, 0.5, 0.0501]], "relaxed_in": "r²SCAN", "before_relaxation": {"source": "a guess, made by putting other elements into a structure that a learned potential had relaxed, and scaling its cell", "space_group": "Pmm2", "cell": {"a": 4.032, "b": 4.373, "c": 10.937}, "sites": [["Y", "1a", 0, 0, 0], ["Y", "1b", 0, 0.5, 0.4983], ["Y", "1c", 0.5, 0, 0.2754], ["Y", "1d", 0.5, 0.5, 0.7768], ["In", "1a", 0, 0, 0.7172], ["Ge", "1b", 0, 0.5, 0.2229], ["Ge", "1c", 0.5, 0, 0.5572], ["Ge", "1d", 0.5, 0.5, 0.0537]]}}, "notes_on_the_results": {"notes": ["No lower state came from starting with parallel or opposed spins."]}, "run_times": {"relaxation_and_ground_state": ["The learned potential PET-MAD, first guess at the structure, which DFT may not use (8 atoms): 10 s on 4 vCPUs (AMD EPYC).", "r²SCAN single point, 11 runs (8 atoms): from 19 s to 65 s (both of those: 168 k-points, spin-polarised, light settings) on 4 vCPUs, summing to 7.0 min.", "r²SCAN relaxation, 2 runs (8 atoms): 9 s (210 k-points, 6 steps) and 15 s (432 k-points, 4 steps) on 16 vCPUs (AMD EPYC).", "r²SCAN single point with band energies (8 atoms, 240 k-points, bands at 216 k-points): 8 s on 16 vCPUs (AMD EPYC).", "Together these used 37 vCPU-minutes."]}}